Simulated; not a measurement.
{"formula": "Sc2Fe5ZnB2", "space_group": "P4/mbm", "property": "magnetocrystalline anisotropy and orbital moments", "method": {"name": "r²SCAN with spin–orbit coupling, in the projected form, by second variation, summed by tetrahedra, without the spins' canting", "program": "dft", "known_error": "On 20 ferromagnetic metals in our tests, given their measured structures and orders, it had the measured easy direction for 16 and the anisotropy constant within a factor of two for 10, but another order can reverse its sign. r²SCAN has no unique form for spins that can tilt. On 60 random magnets with small cells, in the DFT code but with smearing, older PAW data and coarser k-meshes, the spin–orbit part in its multicollinear form, which we trust less, differed from the projected form's by a median of 21%, and had the other sign for 6."}, "notes": ["The anisotropy field is 2K/M, the magnetic hardness is √(K/μ₀M²), and the bound on the energy product is for a coercivity as large as that field.", "The anisotropy is for 0 K, and includes the dipolar energy. We haven't tested the orbital moments against measurements.", "An element's sites are numbered as they come in the structure.", "The remaining notes are on the crystal's structure and ground state.", "r²SCAN puts the magnetic metals Cr, Fe and Co too low in energy beside many of their compounds, so one that has been made can seem unstable, most of all where that element is among its competing phases.", "r²SCAN can give a metal moments that are too large, or that the real one lacks, and can choose the wrong order."], "values": {"anisotropy_constant_MJ_per_m3": 1.06, "anisotropy_energy_meV_per_magnetic_atom": 0.16, "easy_axis": "c", "direction_is_clear_of_the_k_point_error": true, "anisotropy_field_T": 3.3, "magnetic_hardness_parameter": 1.42, "bound_on_the_energy_product_kJ_per_m3": 131, "spin_magnetisation_T": 0.81, "orbital_moments_μB": {"spins along c": {"Sc": -0.009, "Fe1": 0.046, "Fe2": 0.056, "B": -0.001}, "spins along a": {"Sc": -0.012, "Fe1": 0.046, "Fe2": 0.053, "B": -0.003}}}, "structure": {"cell": {"a": 8.636, "c": 3.202}, "sites": [["Sc", "4g", 0.1763, 0.6763, 0], ["Fe", "2c", 0, 0.5, 0.5], ["Fe", "8j", 0.0678, 0.2243, 0.5], ["Zn", "2a", 0, 0, 0], ["B", "4g", 0.3815, 0.8815, 0]], "relaxed_in": "r²SCAN", "starting_structure": "a calculated one from the Alexandria database"}, "ground_state": {"method": "r²SCAN", "program": "dft", "energy_above_hull_meV_per_atom": 185, "magnetic_order": "ferromagnetic"}, "notes_on_the_results": {"notes": ["Spin–orbit coupling is added to the collinear state by second variation. In r²SCAN the spin moments within atomic spheres are Sc −0.40, Fe1 1.83, Fe2 2.20, Zn −0.06, B −0.19 μB. The magnetic atoms are taken to be those of Fe1 and Fe2.", "The easy axis is c. Spins at right angles to it, along a, cost 0.158 meV per magnetic atom more, so K = 1.06 MJ/m³, to within about 0.03 from the k-points and how they are summed.", "In meV per magnetic atom, the energy along a less that along c is made of +0.175 from spin–orbit coupling in second variation with smearing, −0.003 from removing the smearing and −0.014 from the dipolar fields between the atoms (without a sample's shape). Half the change in each element's spin–orbit energy is Sc −0.002, Fe +0.176, Zn +0.000, B +0.000. That splits what two elements cause together equally between them, and would add up to the first part if second order were exact.", "Orbital moments are means over a site's atoms, projected on orthogonalised (Löwdin) atomic orbitals, in second variation, and positive where parallel to the atom's spin.", "The dipolar part is summed over the spin density of the run without spin–orbit coupling. It leaves out each atom's field on itself, taking an atom to be all the points that lie nearest to it. With touching spheres as the atoms, it would be −0.009 meV per magnetic atom, in place of −0.014.", "In its projected form, r²SCAN sees the spin density only along the direction that is being tested, so a tilt of the spins away from that direction has no exchange field. Symmetry lets the spins cant when they lie along some of these directions. The projected form leaves out the energy of that canting, which can exceed the whole anisotropy, and reverse its sign.", "The finest k-mesh has 1,296 points. The directions' energies are summed on it by tetrahedra, which have no smearing but converge more slowly with the k-mesh. The density, the spin and orbital moments and the elements' shares have a Gaussian smearing of 0.1 eV. The PAW data and the cutoff, of 561 eV, are the defaults of the DFT code."]}, "run_times": {"this_property": ["r²SCAN single point (20 atoms, 162 k-points, spin-polarised): 33 s on 8 vCPUs (Intel Xeon).", "NumPy and SciPy, dipolar sum over the spin density: 9 s on 8 vCPUs (Intel Xeon).", "r²SCAN single point with force-theorem magnetic anisotropy, continued from the converged state (20 atoms, 162 k-points, 1,296-point k-mesh for the non-self-consistent bands, spin-polarised): 4.9 min on 8 vCPUs (Intel Xeon).", "Together these used 45 vCPU-minutes."]}}